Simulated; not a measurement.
{"formula": "Sr3In(BO3)3", "space_group": "R-3", "property": "infrared spectrum", "method": {"name": "r²SCAN, from the harmonic vibrations at Γ and the Born charges", "program": "dft", "known_error": "In our tests of r²SCAN on 200 measured infrared and Raman lines of 41 crystals, half of the frequencies were within 1.6% and nine in ten within 7%, soft ones worst, but no intensity was compared with a measurement."}, "notes": ["By symmetry, the optical modes are 15Ag + 15Eg, seen in Raman spectra alone; and 16Au + 16Eu, seen in infrared spectra alone.", "Only a few kinds of bond are examined in naming a mode's motion, so it may also stretch others.", "The lines are at their harmonic, transverse frequencies. Stability away from Γ wasn't calculated. Intensities are areas, averaged over directions and for a mole of the formula as it's written. A relative one has the largest as 100, and is null where symmetry forbids the line. Brackets give the direction of the field that is absorbed. Only the main shares of the kinetic energy are given.", "The remaining notes are on the crystal's structure and ground state.", "The gap in r²SCAN is typically 20 to 30% too narrow, by our tests."], "values": {"infrared_active_lines": 32, "strongest_line_cm-1": 1200, "its_intensity_km_per_mol": 3574, "total_intensity_km_per_mol": 11367, "highest_polar_longitudinal_frequency_cm-1": 1356, "lines": [{"frequency_cm-1": 96, "symmetry": "Eu (⊥ c)", "relative_intensity": 3, "raman_active": false, "kinetic_energy": "Sr 75%, In 16%"}, {"frequency_cm-1": 96, "symmetry": "Ag", "relative_intensity": null, "raman_active": true, "kinetic_energy": "Sr 97%"}, {"frequency_cm-1": 100, "symmetry": "Au (∥ c)", "relative_intensity": 0, "raman_active": false, "kinetic_energy": "Sr 81%"}, {"frequency_cm-1": 102, "symmetry": "Eg", "relative_intensity": null, "raman_active": true, "kinetic_energy": "Sr 94%"}, {"frequency_cm-1": 107, "symmetry": "Ag", "relative_intensity": null, "raman_active": true, "kinetic_energy": "Sr 69%, O 30%"}, {"frequency_cm-1": 117, "symmetry": "Eu (⊥ c)", "relative_intensity": 0, "raman_active": false, "kinetic_energy": "Sr 43%, In 39%, O 17%"}, {"frequency_cm-1": 120, "symmetry": "Au (∥ c)", "relative_intensity": 3, "raman_active": false, "kinetic_energy": "Sr 40%, In 30%, O 27%"}, {"frequency_cm-1": 133, "symmetry": "Au (∥ c)", "relative_intensity": 0, "raman_active": false, "kinetic_energy": "In 47%, Sr 42%"}, {"frequency_cm-1": 133, "symmetry": "Eg", "relative_intensity": null, "raman_active": true, "kinetic_energy": "Sr 89%"}, {"frequency_cm-1": 139, "symmetry": "Eu (⊥ c)", "relative_intensity": 2, "raman_active": false, "kinetic_energy": "Sr 43%, In 35%, O 20%"}, {"frequency_cm-1": 139, "symmetry": "Ag", "relative_intensity": null, "raman_active": true, "kinetic_energy": "O 75%, Sr 17%"}, {"frequency_cm-1": 152, "symmetry": "Au (∥ c)", "relative_intensity": 0, "raman_active": false, "kinetic_energy": "O 44%, In 29%, Sr 22%"}, {"frequency_cm-1": 156, "symmetry": "Ag", "relative_intensity": null, "raman_active": true, "kinetic_energy": "Sr 93%"}, {"frequency_cm-1": 163, "symmetry": "Eg", "relative_intensity": null, "raman_active": true, "kinetic_energy": "Sr 77%, O 21%"}, {"frequency_cm-1": 175, "symmetry": "Eu (⊥ c)", "relative_intensity": 7, "raman_active": false, "kinetic_energy": "O 45%, Sr 31%, In 22%"}, {"frequency_cm-1": 188, "symmetry": "Eg", "relative_intensity": null, "raman_active": true, "kinetic_energy": "O 78%, Sr 18%", "motion": "turns BO₃ groups"}, {"frequency_cm-1": 189, "symmetry": "Ag", "relative_intensity": null, "raman_active": true, "kinetic_energy": "O 80%"}, {"frequency_cm-1": 193, "symmetry": "Eu (⊥ c)", "relative_intensity": 5, "raman_active": false, "kinetic_energy": "O 54%, Sr 25%"}, {"frequency_cm-1": 198, "symmetry": "Au (∥ c)", "relative_intensity": 2, "raman_active": false, "kinetic_energy": "Sr 46%, O 29%, In 23%"}, {"frequency_cm-1": 200, "symmetry": "Eg", "relative_intensity": null, "raman_active": true, "kinetic_energy": "O 80%", "motion": "shifts BO₃ groups"}, {"frequency_cm-1": 205, "symmetry": "Eu (⊥ c)", "relative_intensity": 24, "raman_active": false, "kinetic_energy": "O 72%, Sr 21%"}, {"frequency_cm-1": 217, "symmetry": "Au (∥ c)", "relative_intensity": 5, "raman_active": false, "kinetic_energy": "O 83%"}, {"frequency_cm-1": 226, "symmetry": "Eu (⊥ c)", "relative_intensity": 3, "raman_active": false, "kinetic_energy": "O 71%"}, {"frequency_cm-1": 229, "symmetry": "Eg", "relative_intensity": null, "raman_active": true, "kinetic_energy": "O 83%"}, {"frequency_cm-1": 241, "symmetry": "Ag", "relative_intensity": null, "raman_active": true, "kinetic_energy": "O 86%", "motion": "turns BO₃ groups"}, {"frequency_cm-1": 246, "symmetry": "Au (∥ c)", "relative_intensity": 13, "raman_active": false, "kinetic_energy": "O 72%"}, {"frequency_cm-1": 258, "symmetry": "Au (∥ c)", "relative_intensity": 4, "raman_active": false, "kinetic_energy": "O 76%"}, {"frequency_cm-1": 265, "symmetry": "Ag", "relative_intensity": null, "raman_active": true, "kinetic_energy": "O 82%", "motion": "shifts BO₃ groups"}, {"frequency_cm-1": 272, "symmetry": "Eu (⊥ c)", "relative_intensity": 2, "raman_active": false, "kinetic_energy": "O 73%", "motion": "shifts BO₃ groups"}, {"frequency_cm-1": 272, "symmetry": "Eg", "relative_intensity": null, "raman_active": true, "kinetic_energy": "O 85%", "motion": "shifts BO₃ groups"}, {"frequency_cm-1": 293, "symmetry": "Eg", "relative_intensity": null, "raman_active": true, "kinetic_energy": "O 87%"}, {"frequency_cm-1": 305, "symmetry": "Eg", "relative_intensity": null, "raman_active": true, "kinetic_energy": "O 95%", "motion": "turns BO₃ groups"}, {"frequency_cm-1": 342, "symmetry": "Eu (⊥ c)", "relative_intensity": 5, "raman_active": false, "kinetic_energy": "O 83%", "motion": "turns BO₃ groups"}, {"frequency_cm-1": 352, "symmetry": "Au (∥ c)", "relative_intensity": 4, "raman_active": false, "kinetic_energy": "O 83%"}, {"frequency_cm-1": 353, "symmetry": "Ag", "relative_intensity": null, "raman_active": true, "kinetic_energy": "O 89%"}, {"frequency_cm-1": 355, "symmetry": "Eu (⊥ c)", "relative_intensity": 5, "raman_active": false, "kinetic_energy": "O 78%, In 17%", "motion": "stretches In–O"}, {"frequency_cm-1": 389, "symmetry": "Au (∥ c)", "relative_intensity": 1, "raman_active": false, "kinetic_energy": "O 87%", "motion": "turns BO₃ groups"}, {"frequency_cm-1": 419, "symmetry": "Ag", "relative_intensity": null, "raman_active": true, "kinetic_energy": "O 90%", "motion": "turns BO₃ groups"}, {"frequency_cm-1": 575, "symmetry": "Eg", "relative_intensity": null, "raman_active": true, "kinetic_energy": "O 90%", "motion": "bends BO₃ groups"}, {"frequency_cm-1": 577, "symmetry": "Au (∥ c)", "relative_intensity": 0, "raman_active": false, "kinetic_energy": "O 91%", "motion": "bends BO₃ groups"}, {"frequency_cm-1": 579, "symmetry": "Eu (⊥ c)", "relative_intensity": 1, "raman_active": false, "kinetic_energy": "O 90%", "motion": "bends BO₃ groups"}, {"frequency_cm-1": 585, "symmetry": "Ag", "relative_intensity": null, "raman_active": true, "kinetic_energy": "O 91%", "motion": "bends BO₃ groups"}, {"frequency_cm-1": 601, "symmetry": "Au (∥ c)", "relative_intensity": 0, "raman_active": false, "kinetic_energy": "O 90%", "motion": "bends BO₃ groups"}, {"frequency_cm-1": 606, "symmetry": "Eg", "relative_intensity": null, "raman_active": true, "kinetic_energy": "O 91%", "motion": "bends BO₃ groups"}, {"frequency_cm-1": 606, "symmetry": "Ag", "relative_intensity": null, "raman_active": true, "kinetic_energy": "O 88%", "motion": "bends BO₃ groups"}, {"frequency_cm-1": 616, "symmetry": "Eu (⊥ c)", "relative_intensity": 1, "raman_active": false, "kinetic_energy": "O 90%", "motion": "bends BO₃ groups"}, {"frequency_cm-1": 750, "symmetry": "Eu (⊥ c)", "relative_intensity": 18, "raman_active": false, "kinetic_energy": "B 79%, O 21%", "motion": "bends BO₃ groups"}, {"frequency_cm-1": 756, "symmetry": "Au (∥ c)", "relative_intensity": 1, "raman_active": false, "kinetic_energy": "B 77%, O 22%", "motion": "bends BO₃ groups"}, {"frequency_cm-1": 765, "symmetry": "Eg", "relative_intensity": null, "raman_active": true, "kinetic_energy": "B 77%, O 23%", "motion": "bends BO₃ groups"}, {"frequency_cm-1": 767, "symmetry": "Ag", "relative_intensity": null, "raman_active": true, "kinetic_energy": "B 76%, O 24%", "motion": "bends BO₃ groups"}, {"frequency_cm-1": 926, "symmetry": "Au (∥ c)", "relative_intensity": 0, "raman_active": false, "kinetic_energy": "O 98%", "motion": "stretches B–O symmetrically"}, {"frequency_cm-1": 930, "symmetry": "Eg", "relative_intensity": null, "raman_active": true, "kinetic_energy": "O 99%", "motion": "stretches B–O symmetrically"}, {"frequency_cm-1": 934, "symmetry": "Eu (⊥ c)", "relative_intensity": 0, "raman_active": false, "kinetic_energy": "O 99%", "motion": "stretches B–O symmetrically"}, {"frequency_cm-1": 937, "symmetry": "Ag", "relative_intensity": null, "raman_active": true, "kinetic_energy": "O 99%", "motion": "stretches B–O symmetrically"}, {"frequency_cm-1": 1186, "symmetry": "Eg", "relative_intensity": null, "raman_active": true, "kinetic_energy": "B 76%, O 24%", "motion": "stretches B–O antisymmetrically"}, {"frequency_cm-1": 1200, "symmetry": "Au (∥ c)", "relative_intensity": 100, "raman_active": false, "kinetic_energy": "B 76%, O 24%", "motion": "stretches B–O antisymmetrically"}, {"frequency_cm-1": 1225, "symmetry": "Eu (⊥ c)", "relative_intensity": 24, "raman_active": false, "kinetic_energy": "B 73%, O 27%", "motion": "stretches B–O antisymmetrically"}, {"frequency_cm-1": 1296, "symmetry": "Ag", "relative_intensity": null, "raman_active": true, "kinetic_energy": "B 71%, O 29%", "motion": "stretches B–O antisymmetrically"}, {"frequency_cm-1": 1298, "symmetry": "Eg", "relative_intensity": null, "raman_active": true, "kinetic_energy": "B 73%, O 27%", "motion": "stretches B–O antisymmetrically"}, {"frequency_cm-1": 1303, "symmetry": "Eu (⊥ c)", "relative_intensity": 77, "raman_active": false, "kinetic_energy": "B 73%, O 27%", "motion": "stretches B–O antisymmetrically"}, {"frequency_cm-1": 1315, "symmetry": "Ag", "relative_intensity": null, "raman_active": true, "kinetic_energy": "B 72%, O 28%", "motion": "stretches B–O antisymmetrically"}, {"frequency_cm-1": 1316, "symmetry": "Au (∥ c)", "relative_intensity": 5, "raman_active": false, "kinetic_energy": "B 73%, O 27%", "motion": "stretches B–O antisymmetrically"}]}, "structure": {"cell": {"a": 12.188, "c": 9.195}, "sites": [["Sr", "18f", 0.0398, 0.4696, 0.3071], ["In", "3a", 0, 0, 0], ["In", "3b", 0, 0, 0.5], ["B", "18f", 0.0566, 0.1944, 0.2348], ["O", "18f", 0.0055, 0.2634, 0.1825], ["O", "18f", 0.0327, 0.8768, 0.1457], ["O", "18f", 0.0518, 0.1711, 0.383]], "relaxed_in": "r²SCAN", "starting_structure": "a calculated one from the Materials Cloud three-dimensional crystals database, as copied in the data set Massive Atomic Diversity"}, "ground_state": {"method": "r²SCAN", "program": "dft", "energy_above_hull_meV_per_atom": 0, "magnetic_order": "none"}, "notes_on_the_results": {"notes": ["The Born charges, as means over directions and each element's atoms, are 2.52 for Sr, 3.27 for In, 2.04 for B and −1.88 for O. A line's dipole needn't follow from the mean Born charges, since their principal values run from 0.65 to 2.79 for B and from −2.77 to −1.40 for O."]}, "run_times": {"this_property": ["r²SCAN DFPT Γ-point phonons, permittivity and Born charges with their ground state (32 atoms, 3×3×3 k-mesh, further k-points of its own for the field's response): 61 s on 16 vCPUs (AMD EPYC)."]}}